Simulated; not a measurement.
{"formula": "Cu2ZnSiS4", "space_group": "Pc", "property": "Pockels effect", "method": {"name": "r²SCAN perturbation theory for χ⁽²⁾, the Raman tensors, the Born charges and the vibrations at Γ, in a clamped cell at 0 K and at low optical frequency", "program": "The DFT code, with our own scripts for combining those by Veithen, Gonze and Ghosez's formula", "known_error": "In our tests on ten bulk crystals with gaps over 1.5 eV in r²SCAN, a main entry was typically 16% from the measured one and 0.6 to 1.3 times it, but three or four times off against films of AlN and GaN, and other entries were rougher."}, "notes": ["r is in Voigt's notation, with x along a, y along b and z normal to both. Symmetry gives the entries that aren't listed, and all change sign in the inverted crystal.", "Each largest value is over all polarisations of the light and directions of the field. The field's sense, which isn't given, is the one that makes r positive, and its parts' signs follow that.", "A field E changes the refractive index n by −n³rE/2.", "Where copper's 3d shell is filled, it lies too high in r²SCAN, which tends to make the gap far too narrow, so the electrons' response may be several times too large.", "The electrons' and the ions' parts are given for the six largest entries only.", "The remaining notes are on the crystal's structure and ground state.", "r²SCAN puts Cu's and Ag's filled d levels too high, so such a compound's gap is typically 0.6 to 1.1 eV too narrow, and can close."], "structure": {"cell": {"a": 6.111, "b": 6.368, "c": 9.575, "beta": 129.64}, "sites": [["Cu", "2a", 0, 0.154, 0], ["Cu", "2a", 0.2452, 0.3287, 0.7503], ["Zn", "2a", 0.7465, 0.3254, 0.2463], ["Si", "2a", 0.5031, 0.1733, 0.4987], ["S", "2a", 0.1562, 0.1751, 0.503], ["S", "2a", 0.376, 0.3298, 0.2584], ["S", "2a", 0.6206, 0.1424, 0.9944], ["S", "2a", 0.8623, 0.3262, 0.7395]], "relaxed_in": "r²SCAN", "starting_structure": "a calculated one from the Materials Project"}, "values": {"largest_r_pm_per_V": 1.76, "largest_n3r_pm_per_V": 31.8, "largest_n3r_over_the_permittivity_along_the_field_pm_per_V": 3.55, "of_the_largest_r": {"light_polarised": "at θ = 72° from z and φ = 180° from x", "field": "at θ = 72° from z and φ = 180° from x", "electrons_part_pm_per_V": 1.23, "ions_part_pm_per_V": 0.53, "clamped_permittivity_along_the_field": 8.97, "vibrations_that_give_most": [{"frequency_cm-1": 318, "part_pm_per_V": 0.34, "kinetic_energy": "80% on S and 12% on Zn"}, {"frequency_cm-1": 323, "part_pm_per_V": 0.15, "kinetic_energy": "85% on S"}]}, "r_pm_per_V": {"r11": 1.38, "r23": 1.21, "r42": 1.02, "r13": -0.79, "r51": -0.77, "r21": -0.51, "r62": -0.49, "r53": -0.33, "r31": -0.31, "r33": -0.22}, "electrons_parts_pm_per_V": {"r11": 0.59, "r23": 1.14, "r42": 1.14, "r13": -0.8, "r51": -0.83, "r21": 0.01}, "ions_parts_pm_per_V": {"r11": 0.79, "r23": 0.06, "r42": -0.12, "r13": 0.01, "r51": 0.06, "r21": -0.52}, "refractive_indices_for_light_polarised": {"along b": 2.578, "at θ = 3° from z and φ = 0° from x": 2.582, "at θ = 87° from z and φ = 180° from x": 2.63}}, "ground_state": {"method": "r²SCAN", "program": "dft", "energy_above_hull_meV_per_atom": 0, "magnetic_order": "none"}, "notes_on_the_results": {"notes": ["The electrons' response keeps r²SCAN's own gap, which is about 2.1 eV on its k-mesh, though a mesh can miss the band edges. The cell is clamped, as above its acoustic resonances, so the part that a piezoelectric strain adds is left out.", "The product n³r is largest for about the same light and field as r.", "The ratio of n³r to the clamped permittivity along the field is largest for about the same light and field as r."]}, "run_times": {"this_property": ["r²SCAN DFPT Raman tensors and χ⁽²⁾ with their ground state (16 atoms, 48 k-points, 640-point k-mesh for the field's response in a reduced basis): 2.0 h on 16 vCPUs (AMD EPYC).", "r²SCAN DFPT Γ-point phonons, permittivity and Born charges with their ground state (16 atoms, 54 k-points, 360-point k-mesh for the field's response in a reduced basis): 14 min on 16 vCPUs (AMD EPYC).", "Together these used 36 vCPU-hours."]}}